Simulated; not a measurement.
{"formula": "Mg2CdZn2S5", "space_group": "I-4m2", "property": "lattice thermal conductivity", "of": {"temperature_K": 300}, "method": {"name": "the phonons' Boltzmann equation with three-phonon, four-phonon and isotope scattering, and wave-like tunnelling between branches, on forces from r²SCAN", "program": "The DFT code, phono3py 4.13 and FourPhonon 1.3, with our own scripts for the force constants", "known_error": "In our test of r²SCAN near 300 K on 44 crystals that are bonded in three dimensions, it lay typically 13% above single crystals' measured values and 50% above polycrystals', and one in ten was off by a factor of 2."}, "notes": ["Mg and Cd are ordered here on sites with like surroundings, over which a real sample may mix them at random. The conductivity is the ordered model's. Scattering by disorder is left out, so the disordered alloy's may be several times lower, above all where it mixes unlike masses.", "The conductivity is a mean over directions, for the perfect lattice as it is at 0 K, whether or not that survives to this temperature.", "The force constants were fitted to the forces in 128 randomly displaced supercells, with Born charges found by perturbation theory with r²SCAN.", "The strongest bonds set the cubic forces' share, which says little of a loosely held atom.", "The carriers' medians are weighted by the heat that each mode carries, and that of the free path needn't be the product of the other two. These medians follow whichever modes still carry the heat, so more scattering can raise them.", "Branches are counted from the lowest at each wavevector.", "The phonons' mesh has 1,014 wavevectors, and a listed mode's share of the heat is that of all its equivalent wavevectors together. The modes nearest Γ also stand for the longer waves that the mesh misses, so their shares, and those of the lowest frequencies, depend on the mesh.", "Tunnelling between branches is in the conductivity, and is left out of the shares of the heat and of the medians.", "The grains' walls are taken to scatter every phonon. The values by axis within one grain have the bulk crystal's tunnelling.", "An element's sites are numbered in the order in which the structure lists them.", "Wavevectors q are in the reciprocal axes of the conventional cell.", "The remaining notes are on the crystal's structure and ground state.", "The gap in r²SCAN is typically 20 to 30% too narrow, by our tests."], "structure": {"cell": {"a": 3.943, "c": 28.148}, "sites": [["Mg", "4e", 0, 0, 0.3931], ["Cd", "2a", 0, 0, 0], ["Zn", "4e", 0, 0, 0.2041], ["S", "2c", 0, 0.5, 0.25], ["S", "4f", 0, 0.5, 0.0562], ["S", "4f", 0, 0.5, 0.6581]], "relaxed_in": "r²SCAN", "starting_structure": "a calculated one, made by putting other elements into a structure from the Materials Project or the Crystallography Open Database and relaxing it with the learned potential PET-OMat"}, "values": {"conductivity_W_per_m_K": 9.4, "conductivity_by_axis_W_per_m_K": {"a": 11, "b": 11, "c": 6.6}, "isotopically_pure_conductivity_W_per_m_K": 9.7, "conductivity_in_100_nm_grains_W_per_m_K": 4.7, "conductivity_by_axis_within_one_100_nm_grain_W_per_m_K": {"a": 6.3, "b": 6.3, "c": 1.6}, "frequency_below_which_heat_is_carried_in_100_nm_grains_cm-1": {"50%": 73, "90%": 156}, "percent_of_heat_by_the_lowest_three_branches_in_100_nm_grains": 39, "lattice_thermal_diffusivity_mm2_per_s": 5.5, "isochoric_heat_capacity_MJ_per_m3_K": 1.7, "heat_carriers": {"median_free_path_nm": 95, "median_speed_km_per_s": 2.5, "median_lifetime_ps": 39, "percent_of_heat_capacity_that_carries_half_the_heat": 0.79}, "frequency_below_which_heat_is_carried_cm-1": {"50%": 43, "90%": 130}, "percent_of_heat_by_frequency_cm-1": {"0 to 20": 16, "20 to 40": 29, "40 to 60": 21, "60 to 80": 10, "80 to 100": 7, "100 to 120": 5, "120 to 140": 5, "140 to 160": 3, "over 160": 5}, "percent_of_heat_by_branch": {"1": 22, "2": 25, "3": 17, "4": 7, "5": 4, "6": 3, "7 to 30": 22}, "modes_that_carry_the_most_heat": [{"branch": 2, "at": "q = (1/13, 0, 1/3)", "equivalent_wavevectors": 8, "frequency_cm-1": 19, "speed_km_per_s": 2.6, "lifetime_ps": 260, "percent_of_heat": 5.1}, {"branch": 3, "at": "q = (0, 0, 1/3)", "equivalent_wavevectors": 2, "frequency_cm-1": 20, "speed_km_per_s": 5.1, "lifetime_ps": 420, "percent_of_heat": 4.6}, {"branch": 3, "at": "q = (1/13, 0, 0)", "equivalent_wavevectors": 4, "frequency_cm-1": 36, "speed_km_per_s": 4.9, "lifetime_ps": 78, "percent_of_heat": 3.3}, {"branch": 1, "at": "q = (0, 0, 1/3)", "equivalent_wavevectors": 2, "frequency_cm-1": 12, "speed_km_per_s": 3.0, "lifetime_ps": 850, "percent_of_heat": 3.2}, {"branch": 2, "at": "q = (0, 0, 1/3)", "equivalent_wavevectors": 2, "frequency_cm-1": 12, "speed_km_per_s": 3.0, "lifetime_ps": 850, "percent_of_heat": 3.2}, {"branch": 2, "at": "q = (1/13, 0, 0)", "equivalent_wavevectors": 4, "frequency_cm-1": 22, "speed_km_per_s": 3.2, "lifetime_ps": 160, "percent_of_heat": 2.9}, {"branch": 1, "at": "q = (1/13, 0, 1/3)", "equivalent_wavevectors": 8, "frequency_cm-1": 17, "speed_km_per_s": 2.3, "lifetime_ps": 170, "percent_of_heat": 2.6}, {"branch": 3, "at": "q = (1/13, 0, 1/3)", "equivalent_wavevectors": 8, "frequency_cm-1": 43, "speed_km_per_s": 4.4, "lifetime_ps": 40, "percent_of_heat": 2.2}], "heat_capacity_weighted_anharmonic_linewidth_percent_of_frequency": 1.4, "cubic_forces_at_classical_thermal_displacements_percent_of_harmonic": 21, "four_phonon_percent_of_heat_carrying_phonons_scattering": 12, "tunnelling_percent_of_conductivity": 2}, "ground_state": {"method": "r²SCAN", "program": "dft", "energy_above_hull_meV_per_atom": 26, "magnetic_order": "none"}, "notes_on_the_results": {"notes": ["The conductivity would be 14% higher without four-phonon scattering, and 3% lower in the relaxation-time approximation.", "Our own correction for the longest sound waves, which phono3py's mesh samples poorly, gives 10% of the conductivity.", "Tunnelling isn't calculated again for the mean values without four-phonon scattering, with one isotope of each element and in grains, but is held at 0.15 W/(m K).", "By the fitted force constants, the lowest optical mode at Γ is 48 cm⁻¹, moving the atoms mostly perpendicular to c, with 55% of its kinetic energy on Cd, 25% on Zn and 20% on S; and the lowest mode of the waves that double the cell, at the zone-boundary point q = (0, 0, 1), is 31 cm⁻¹, moving the atoms mostly perpendicular to c, with 34% of its kinetic energy on Zn, 30% on S (15% on S3) and 29% on Cd. Under 40 cm⁻¹ the fit can be off by tens of cm⁻¹, and can hide a weak instability.", "A separate calculation of its harmonic spectrum, by frozen waves, found no imaginary mode at its own wavevectors."]}, "run_times": {"this_property": ["Drawing of randomly displaced supercells: 1 s on 4 vCPUs (Intel Xeon).", "r²SCAN single point, 108 runs: from 7 s (40 atoms, 10 k-points) to 24 s (50 atoms, 18 k-points) on 16 vCPUs, summing to 22 min.", "r²SCAN single point, 24 runs (30 atoms, 12 k-points): 20 to 25 s each on 4 vCPUs (AMD EPYC), summing to 9.0 min.", "r²SCAN DFPT permittivity and Born charges with their ground state (10 atoms, 81 k-points, further k-points of its own for the field's response): 18 s on 16 vCPUs (AMD EPYC).", "phono3py and FourPhonon, phonon Boltzmann transport with three-phonon scattering and randomly sampled four-phonon processes, after a fit of force constants to given forces (10 atoms, 1,014 three-phonon q-points): 5.7 min on 16 vCPUs (Intel Xeon).", "Together these used 8.1 vCPU-hours."]}}